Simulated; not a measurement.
{"material": "amorphous Ti₇₃Bi₂₇ oxide", "nominal_atomic_percent": {"Bi": 9.42, "O": 65.1, "Ti": 25.48}, "how_its_cells_were_made": "The learned potential PET-MAD-S 1.6 cooled 6 melts of about 102 atoms (starting temperature 3400 to 3800 K) at 75 to 83 K/ps, with its pressure corrected to DFT's, to 45% of their starting temperature, and then to 300 K in a few ps. VASP, in r²SCAN+rVV10 without spin, then relaxed each glass's atoms and volume at 0 K. Springs kept the hot anions from pairing. So fast a quench leaves more disorder than a real glass has, and the composition may really crystallise or unmix.", "cell": "Number 6 of 6. One cell's values scatter about the glass's.", "atoms_in_the_cell": {"Bi": 10, "O": 67, "Ti": 26}, "structure": {"method": "A learned potential's quench, last relaxed in r²SCAN+rVV10 by our DFT code.", "cubic_cell_side_angstrom": 10.979, "positions_angstrom": {"Bi": [[4.53, 1.93, 5.67], [3.23, 4.97, 3.75], [6.64, 9.59, 6.79], [4.33, 7.6, 1.36], [4.44, 4.51, 9.68], [1.76, 0.46, 2.77], [7.06, 7.27, 3.76], [3.12, 10.2, 7.86], [0.21, 8.26, 2.46], [0.68, 2.11, 7.27]], "O": [[1.71, 9.84, 1.49], [9.76, 0.94, 10.13], [3.02, 3.45, 0.29], [2.5, 5.57, 10.09], [3.41, 1.01, 1.18], [2.81, 1.16, 6.75], [8.82, 7.35, 10.38], [9.57, 9.58, 5.44], [4.76, 3.22, 2.68], [9.24, 9.24, 8.21], [7.81, 0.42, 7.36], [4.3, 0.93, 3.66], [1.5, 4.03, 2.51], [9.38, 2.53, 7.45], [8.82, 2.65, 0.64], [5.69, 10.54, 2.24], [0.74, 8.67, 8.87], [8.78, 6.27, 7.93], [3.1, 9.69, 3.75], [7.05, 2.33, 5.22], [2.04, 6.38, 7.3], [7.41, 4.34, 3.39], [7.41, 2.08, 9.44], [5.36, 10.95, 5.68], [0.01, 6.39, 9.74], [1.55, 9.59, 6.19], [8.84, 0.93, 4.1], [6.81, 5.0, 9.26], [9.87, 3.24, 3.47], [2.03, 10.91, 9.95], [5.14, 8.22, 3.46], [3.56, 7.78, 8.66], [5.73, 2.22, 7.57], [5.33, 10.53, 8.48], [10.41, 5.9, 1.84], [7.97, 10.3, 10.21], [4.06, 8.74, 6.36], [6.99, 1.98, 2.25], [2.76, 6.15, 1.97], [9.39, 4.17, 9.65], [7.12, 9.51, 4.4], [5.11, 6.26, 10.77], [1.28, 4.83, 4.78], [10.65, 7.54, 6.91], [3.95, 1.77, 9.48], [1.09, 7.59, 4.55], [10.0, 5.87, 4.6], [6.81, 8.09, 0.71], [5.96, 3.61, 0.29], [6.61, 7.47, 8.66], [6.01, 0.9, 0.14], [10.75, 0.18, 7.66], [1.0, 2.42, 9.35], [10.37, 9.11, 0.35], [6.71, 7.0, 5.91], [0.22, 4.25, 0.25], [5.42, 5.91, 2.44], [7.97, 5.32, 0.56], [10.84, 10.23, 3.27], [10.94, 4.72, 7.06], [8.43, 10.73, 1.67], [7.65, 4.3, 6.91], [2.12, 7.98, 10.89], [3.48, 6.74, 5.09], [8.92, 8.46, 2.53], [0.84, 1.64, 0.87], [4.95, 5.53, 7.44]], "Ti": [[9.06, 0.05, 8.68], [2.62, 8.52, 5.01], [6.12, 4.26, 2.1], [2.5, 1.6, 10.64], [3.78, 6.88, 6.99], [9.81, 5.64, 0.13], [1.93, 7.08, 9.18], [0.36, 6.14, 5.78], [9.36, 4.44, 7.8], [1.12, 9.46, 10.69], [8.46, 9.05, 0.69], [9.92, 7.54, 8.74], [7.61, 3.72, 10.39], [7.5, 2.37, 6.96], [10.63, 2.46, 10.79], [5.64, 1.15, 9.27], [5.19, 10.07, 3.86], [1.92, 4.74, 0.8], [8.07, 2.59, 3.62], [5.1, 1.34, 1.99], [6.83, 6.04, 7.43], [10.75, 9.42, 6.74], [8.98, 10.22, 3.74], [10.84, 4.69, 3.36], [7.91, 0.94, 0.4], [6.9, 6.76, 10.33]]}}, "density": {"method": "The volume that VASP's r²SCAN+rVV10 gave after the learned potential's quench.", "known_error": "It was 4% from the measured density (root mean square) in 45 oxide glasses and dense films.", "g_per_cm3": 5.53}, "thermal_conductivity": {"method": "Calculated by the harmonic theory of Allen and Feldman, in r²SCAN+rVV10 without spin, by our plane-wave PAW DFT code. That relaxed the cell's atoms again at its volume, to 0.003 eV/Å, and found its force constants by perturbation theory, at 500 eV and Γ. They were interpolated to 4×4×4 wavevectors, with the long-ranged forces of the Born charges. A mode's diffusivity sums its couplings to the others by the heat flux, and we gave that sum's delta function a Gaussian's standard deviation of 1.1 meV, which is four spacings of the lower half of the modes. The modes have Bose–Einstein statistics, and the structure is frozen at every temperature. Anharmonicity, the long free paths of sound waves, any electrons' heat and a film's interfaces are left out.", "known_error": "It usually reads low, and it failed its check on films. For about 55 bulk oxide glasses at room temperature, it gave a median 0.8 of the measured value, and 0.65 to 1.1 for eight in ten. About a quarter of those were measured as diffusivities, which we multiplied by our own heat capacities. For 19 oxide and nitride films the median was 0.8 too, but that range was 0.5 to 1.6, and it predicted the changes between one laboratory's films no better than assuming none. In–Zn and In–Ga–Zn oxides read 0.45 to 0.75, and no oxide of Hf or Zr could be checked. Other temperatures are nearly unchecked, and the cold values can be much lower still, as Si₃N₄'s was at 100 K.", "at_300_k_w_per_m_k": 0.882, "along_x_y_and_z_at_300_k_w_per_m_k": [0.873, 0.902, 0.87], "by_temperature_w_per_m_k": {"100 K": 0.386, "150 K": 0.573, "200 K": 0.712, "250 K": 0.811, "300 K": 0.882, "400 K": 0.969, "500 K": 1.02, "600 K": 1.05}}, "dielectric_response": {"method": "Perturbation theory in r²SCAN+rVV10 by our DFT code, on a shifted 2×2×2 mesh, with the ions' part from the harmonic modes at Γ. One soft mode can dominate that part in a cell.", "known_error": "These weren't themselves checked against measurements. In 356 oxide cells both constants were a median 2% above those of a method in VASP, whose static constant erred by about 25% against measured oxides. That one was 1.6 to 1.8 times too high for five of nine films with much La or Zr, and only 0.4 to 0.6 of the four highest measured constants, those of Nb₂O₅, SrTa₂O₆, LaLuO₃ and a bismuth borate.", "electronic_dielectric_constant": 5.5, "static_dielectric_constant": 35.1, "mean_born_charges_e": {"Bi": 4.53, "O": -2.69, "Ti": 5.19}}, "run_times": ["r²SCAN+rVV10 relaxation, perturbation theory with a field and Allen–Feldman sums in our DFT code (103 atoms): 639 s on 16 vCPUs (AMD EPYC)."]}